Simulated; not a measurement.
{"step": "cyclo[C(CH2CH3)(SiI3)CHCHCHCH]* → cyclo[C(CH2CH3)(SiI2)CHCHCHCH]* + I*", "face": "NiSi(111)", "about": "Part of a network of reactions for the thermal atomic layer deposition of NiSi on itself. The slab was cut from the crystal at rev-vdW-DF2's lattice (a = 5.156, b = 3.364, c = 5.600 Å), and is 8.2 Å thick, with its lowest 57% of atoms held and Ni and Si outermost. In rev-vdW-DF2 it had the lowest surface energy, by only 1 to 3%, of 39 endings of 9 low-index faces that aren't polar, each in its smallest cell, at chemical potentials midway between those of the film's equilibria with its two neighbouring solids. In rev-vdW-DF2's tests of this slab with Cl, CO and an adatom, a finer k-mesh than the energies' moved an energy of adsorption by up to 0.01 eV (0.8%), a wider cell (where the site was the same) by 0.009 eV (0.7%), and more held layers by 0.03 eV (2.3%), where the percentages are of those energies' mean size.", "method": "Plane-wave PAW DFT in our DFT code. rev-vdW-DF2 made the structures and vibrations, from starts that learned potentials proposed, and r²SCAN+rVV10, optB88-vdW and RPBE are single points on those structures. optB88-vdW is close kin to rev-vdW-DF2, so their agreement shows little, and RPBE has no dispersion, so it binds large fragments too weakly. A star marks what is adsorbed. Each fragment is alone in its cell on a clean face, where a film that grows is crowded and rough. Energies are electronic, with no zero-point energy unless they say so. The slab is Ni56Si64, with its lowest 68 atoms held, in a cell of 1.54 nm² by 27.5 Å, with a dipole correction. Its k-mesh is 2×2 shifted for structures and 3×3 shifted for energies, which are extrapolated from a Gaussian smearing of 0.2 eV. Each energy had a search for lower electronic states. rev-vdW-DF2's also tested for a magnet, and the other methods have spin only where it found one. Wavenumbers are with the slab held still, so by the reduced mass the stretch of a bond to one of its atoms is too low, by up to about half where that atom is much the lighter. Reactants and products are each at their lowest found, and apart, from runs that aren't among those timed here. For a metal complex that any cycle doses, a whole silane, H2, O2, O3 and N2O, that is only among the forms in which it lands from the gas. Free molecules and solids were relaxed in rev-vdW-DF2 too, in cells and meshes of their own, and each method has one cutoff for them and the slab. Atoms count as bonded within 1.22 times the sum of their covalent radii plus 0.1 Å, and hollows of different stacking aren't told apart.", "search": "The learned potential PET-MAD began 18 scans and 40 guesses with the bonds half made, and refined the lowest, which it also tried at 24 other places. Another learned potential climbed from 32 copies of the lowest tops. DFT tried 2 of the lowest paths, and a lower one may exist. Moves between sites and conformers are taken to be faster than the step. One calculator jumped between all these structures, which is the likely cause of any warning on its trajectory's energy.", "known_errors": ["Against 15 barriers of small molecules on Ru, Rh, Ir and NiAl, derived from measurements (three are those of functionals that match molecular beams, one of them RPBE), the mean absolute error was 0.41 eV (46% of the mean size) in rev-vdW-DF2, 0.50 (55%) in r²SCAN+rVV10, 0.35 (39%) in optB88-vdW and 0.16 (18%) in RPBE. On average rev-vdW-DF2 put the 7 from the gas 0.56 eV (77%) too low, the 5 splittings on the surface 0.29 eV (31%) too low and the 3 recombinations 0.28 eV (22%) too high. In rev-vdW-DF2, 29 differences between them of over 0.2 eV (0.87 on average) were 58% off, and 86% had the right sign. So rev-vdW-DF2 missed our pass mark (0.2 eV and 25%, with differences under 50% off and 85% right in sign). RPBE met it. Trends between faces are barely tested. No measured case had a halogen, a precursor or a large ligand, or was on Mo or a silicide.", "A random 162 steps were searched again on PET-MAD alone, about three times as hard and from another seed. In rev-vdW-DF2 its top was over 0.1 eV lower (about 14% of a typical barrier) in 24, and that much higher in 11. Only 10 of the lower ones were converged saddles that lead to the products, and those were at most 0.5 eV lower.", "As a test of the program alone, VASP made r²SCAN+rVV10 single points on the same structures for 1099 steps of smaller fragments without spin. Its barriers differed from our DFT code's by a mean 0.004 eV (0.6% of their mean size), and by at most 0.03."], "outcome": "The top is a saddle that was converged on DFT's forces, with a negative curvature along its mode. DFT relaxations from its two sides gave the structures before and after it. Those could stop at 0.05 eV/Å, so either may be a shelf and no true minimum.", "top_above_the_reactants_eV": {"rev-vdW-DF2": 0.6, "r²SCAN+rVV10": 0.73, "optB88-vdW": 0.5, "RPBE": 0.65, "range": "0.23 eV, 37% of their mean size (0.23 eV without RPBE)"}, "top_above_the_free_molecule_eV": {"rev-vdW-DF2": -1.28, "r²SCAN+rVV10": -1.42, "optB88-vdW": -1.36, "RPBE": 0.53, "range": "1.95 eV, 170% of their mean size (0.14 eV without RPBE)", "signs": "differ, but only by RPBE's"}, "reaction_energy_eV": {"rev-vdW-DF2": -1.84, "r²SCAN+rVV10": -1.95, "optB88-vdW": -1.79, "RPBE": -1.34, "range": "0.61 eV, 35% of their mean size (0.16 eV without RPBE)", "signs": "agree"}, "rates": {"about": "By transition-state theory, at kT/h over the highest in free energy of the top and the two sides, with no tunnelling, diffusion or count of equivalent paths. Where two fragments meet, a constant is per site, and is to be multiplied by both coverages. The adsorbate's atoms vibrate harmonically on a rigid slab, with imaginary modes and those under 50 cm⁻¹ raised to that, which understates the entropy of what is loosely bound.", "°C": [200, 300, 400], "forward": {"rev-vdW-DF2_zero_point_change_to_the_top_eV": -0.02, "rev-vdW-DF2_prefactor_over_the_top_at_300_°C_per_s": "2.2e+13", "log10_rate_constant_per_s": {"rev-vdW-DF2": [7.1, 8.2, 9.0], "r²SCAN+rVV10": [5.7, 7.1, 8.1], "optB88-vdW": [8.1, 9.1, 9.8], "RPBE": [6.5, 7.8, 8.7], "range": [2.4, 2.0, 1.7], "range_without_RPBE": [2.4, 2.0, 1.7]}}, "backward": {"rev-vdW-DF2_zero_point_change_to_the_top_eV": -0.02, "rev-vdW-DF2_prefactor_over_the_top_at_300_°C_per_s": "2.1e+13", "log10_rate_constant_per_s": {"rev-vdW-DF2": [-12.4, -7.9, -4.7], "r²SCAN+rVV10": [-15.0, -10.0, -6.5], "optB88-vdW": [-10.9, -6.6, -3.6], "RPBE": [-7.6, -3.9, -1.3], "range": [7.4, 6.1, 5.2], "range_without_RPBE": [4.1, 3.4, 2.9]}}, "from_the_gas": {"about": "Of an ideal gas that is trapped at every collision, and then either leaves or takes this step, on 15 sites a nm².", "collisions_per_site_and_s_at_10_Pa": [3600.0, 3300.0, 3000.0], "log10_chance_per_collision": {"rev-vdW-DF2": [0.0, 0.0, 0.0], "r²SCAN+rVV10": [0.0, 0.0, 0.0], "optB88-vdW": [0.0, 0.0, 0.0], "RPBE": [-13.5, -12.4, -11.7], "range": [13.5, 12.4, 11.7], "range_without_RPBE": [0.0, 0.0, 0.0]}}}, "in_rev-vdW-DF2": {"apart": {"cyclo[C(CH2CH3)(SiI3)CHCHCHCH]*": "C to 1 Si (×3); C to 1 Ni", "cyclo[C(CH2CH3)(SiI2)CHCHCHCH]*": "Si to 1 Ni; I to 1 Si; C to 1 Si (×4)", "I*": "I to 1 Si"}, "along_the_path": {"before": {"eV_against_the_top_on_the_structures_mesh": -0.25, "parting_Si9–I12_Å": 2.49, "bonded": "C to 1 Si (×2)"}, "top": {"eV_against_the_top_on_the_structures_mesh": 0.0, "parting_Si9–I12_Å": 3.04, "bonded": "I to 1 Ni and 1 Si; C to 1 Si (×2)"}, "after": {"eV_against_the_top_on_the_structures_mesh": -0.03, "parting_Si9–I12_Å": 4.59, "bonded": "I to 1 Si; C to 1 Si (×2)"}}, "at_the_top": {"bonds_to_the_slab_Å": {"I12–Si(s)": [2.7], "I12–Ni(s)": [2.98], "C17–Si(s)": [1.93], "C19–Si(s)": [2.02]}, "own_bonds_Å": {"C1–C5": 1.52, "C5–C8": 1.54, "C8–Si9": 2.0, "Si9–I10": 2.5, "Si9–I11": 2.51, "Si9–I12": 3.04, "C8–C13": 1.49, "C13–C15": 1.35, "C15–C17": 1.49, "C8–C19": 1.56, "C17–C19": 1.55}, "bader_charge_e": -1.29, "bader_charges_e": {"C1": 0.0, "C5": 0.04, "C8": -0.49, "Si9": 1.33, "I10": -0.42, "I11": -0.42, "I12": -0.26, "C13": -0.04, "C15": -0.03, "C17": -0.6, "C19": -0.53}, "work_function_eV": {"clean": 4.92, "with_it": 4.88}, "d_band_centre_of_the_bonded_atoms_when_clean_eV": -2.01, "largest_move_of_a_slab_atom_Å": 0.31, "wavenumbers_cm-1": "16i 17 27 31 47 52 67 72 81 90 121 148 170 176 202 226 263 279 331 345 383 417 442 543 621 667 739 770 779 799 890 916 954 1004 1012 1025 1049 1075 1101 1116 1136 1184 1217 1252 1318 1327 1361 1406 1423 1435 1544 2840 2877 2921 2956 2957 2983 2993 3087 3108", "structure_Å": "C1 0.00 0.00 3.00; H2 -1.09 -0.16 2.97; H3 0.28 0.57 2.10; H4 0.21 0.63 3.88; C5 0.72 -1.34 3.07; H6 0.41 -1.86 3.99; H7 0.40 -1.99 2.23; C8 2.26 -1.33 3.04; Si9 2.89 0.14 4.25; I10 5.37 0.08 4.51; I11 1.90 -0.17 6.54; I12 2.83 2.56 2.42; C13 2.83 -2.61 3.54; H14 2.41 -3.14 4.39; C15 3.90 -3.02 2.82; H16 4.48 -3.92 3.01; C17 4.24 -2.05 1.75; H18 5.17 -1.51 2.01; C19 3.05 -1.06 1.73; H20 3.46 -0.04 1.70; Ni(s) 2.32 1.39 -0.27; Si(s) 3.60 3.34 -0.06; Si(s) 4.72 -2.70 0.00; Si(s) 2.02 -1.01 -0.01"}}, "notes": ["cyclo[C(CH2CH3)(SiI3)CHCHCHCH]* is taken as it lands from the gas, with no full bond from its Si to the slab. A form with one may be much lower, and may be the one in which it lands on another face.", "Whatever has over nine atoms other than H is in a wider cell than the rest. Each energy is taken against its own cell's clean slab."], "run_times": ["a search for a fragment's poses with the learned potential PET-MAD (140 atoms): 1,397 s on 16 vCPUs (AMD EPYC).", "a search for a step's saddles with the learned potential PET-MAD (140 atoms): 2,336 s on 16 vCPUs (AMD EPYC).", "rev-vdW-DF2 search for a saddle and its ends in our DFT code, with the learned potential PET-MAD choosing the steps, 2 runs (140 atoms): 1,123 to 5,815 s each on 16 vCPUs (AMD EPYC, Intel Xeon).", "rev-vdW-DF2 relaxation of a slab in our DFT code (120 atoms): 55 s on 16 vCPUs (AMD EPYC).", "rev-vdW-DF2 single point on a slab in our DFT code, with a search for lower electronic states, 3 runs (120 to 140 atoms): 36 to 849 s each on 16 vCPUs (AMD EPYC).", "r²SCAN+rVV10 single point on a slab in our DFT code, with a search for lower electronic states, 2 runs (120 to 140 atoms): 214 to 338 s each on 16 vCPUs (AMD EPYC).", "optB88-vdW single point on a slab in our DFT code, with a search for lower electronic states, 2 runs (120 to 140 atoms): 69 to 120 s each on 16 vCPUs (AMD EPYC).", "RPBE single point on a slab in our DFT code, with a search for lower electronic states, 2 runs (120 to 140 atoms): 54 to 108 s each on 16 vCPUs (AMD EPYC, Intel Xeon).", "searches for saddles and their ends with a learned potential, and not DFT (140 atoms): 21 s on one shared H100.", "rev-vdW-DF2 force constants of an adsorbate by finite differences in our DFT code, 4 runs (140 atoms): 790 to 1,371 s each on 16 vCPUs (AMD EPYC, Intel Xeon)."]}